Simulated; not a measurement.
{"formula": "HgCdGeO4", "space_group": "Cmcm", "property": "band gap", "method": {"name": "HSE06, without phonons or spin–orbit coupling, but for the values that name the coupling", "program": "dft", "known_error": "In our tests on 31 oxides and halides of Zn, Cd, Ga, In, Ge, Sn or Sb, HSE06's gap was nearly always narrower than the measured one, by 0.55 eV on average."}, "notes": ["The change that spin–orbit coupling makes to the gap is from HSE06 made self-consistent with it.", "Coordinates of k are in the reciprocal axes of the conventional cell."], "structure": {"cell": {"a": 5.908, "b": 9.541, "c": 6.749}, "sites": [["Hg", "4c", 0, 0.3049, 0.25], ["Cd", "4a", 0, 0, 0], ["Ge", "4c", 0, 0.64, 0.25], ["O", "8f", 0, 0.2436, 0.548], ["O", "8g", 0.2386, 0.5288, 0.25]], "relaxed_in": "r²SCAN", "starting_structure": "a calculated one from the Alexandria database"}, "values": {"band_gap_eV": 2.3, "gap_type": "indirect", "valence_top_at": "zone-boundary point k = (0, 1, 0)", "conduction_bottom_at": "Γ", "least_direct_gap_eV": 2.39, "least_direct_gap_at": "Γ", "band_gap_with_spin_orbit_eV": 2.31, "least_direct_gap_with_spin_orbit_eV": 2.4}, "ground_state": {"method": "r²SCAN", "program": "dft", "energy_above_hull_meV_per_atom": 13, "band_gap_eV": 1.24, "band_gap_with_spin_orbit_eV": 1.25, "magnetic_order": "none"}, "run_times": {"this_property": ["HSE06 single point with band energies, 2 runs (14 atoms): 12 s (3×3×3 k-mesh, bands at 1 k-point) and 36 s (90 k-points, bands at 5 k-points) on 16 vCPUs (Intel Xeon).", "HSE06+SOC single point with band energies (14 atoms, 3×3×3 k-mesh, bands at 1 k-point): 71 s on 16 vCPUs (AMD EPYC).", "Together these used 32 vCPU-minutes."]}}